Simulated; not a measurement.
{"formula": "Ba3NiSn4", "space_group": "Pmmn", "property": "orbital make-up of the electronic states", "method": {"name": "r²SCAN, with Löwdin's projections of the states", "program": "our DFT code", "known_error": "In our tests on 61 crystals, our DFT code and VASP agreed within 0.05 eV on a centre and 1 point on a share nine times in ten, but another choice of orbitals often changes a share by 10 to 60% of itself, and typically moves a centre by 0.1 eV, or by 0.3 for an early metal's d and 0.7 for a metal's p."}, "notes": ["Our DFT code projects the states on free atoms' orbitals, made orthogonal by Löwdin's method, and our own script averages over energy, so counts and shares are approximate.", "A shell's centre is the mean energy of the middle 80% of its filled states, over all its element's atoms, and its marks are the means around their 10% and 90% points. Its count includes its share of the bonds, so a formally empty shell has one too.", "Energies are from the Fermi level, and states are counted down to −12 eV, or −17 for Ba 5p, Sn 5s and Sn 5p. A shell may have gaps between its marks, so its centre is a mean and needn't be a level. Weight in a distant band can pull a mark far out, and the centre too.", "Densities of states are of both spins, and are converged to about 5%, except beside narrow peaks and in dips. Those at the Fermi level are averaged over about 0.1 eV, so beside a steep edge they take in its tail.", "The rest of the states lies in shells that aren't named, such as most elements' outer s, or in no orbital, as between the atoms. Most metals' empty p shells aren't projected on, so their neighbours' counts and shares take in part of that weight.", "The empty d shell of Ba is projected on for the shares, and not for the counts.", "The d shell of Ba is wide enough to take in part of the neighbours' states, so its weight at the Fermi level can be too high.", "These states are calculated without spin–orbit coupling, which would split Ba 5p and Sn 5p."], "values": {"filled_shells": {"Ba 5p": {"electrons_per_atom": 6.0, "centre_eV": -14.35, "lower_mark_eV": -14.7, "upper_mark_eV": -14.1}, "Ni 3d": {"electrons_per_atom": 9.0, "centre_eV": -1.49, "lower_mark_eV": -2.5, "upper_mark_eV": -0.8}, "Sn 5s": {"electrons_per_atom": 1.6, "centre_eV": -7.14, "lower_mark_eV": -9.8, "upper_mark_eV": -3.8}, "Sn 5p": {"electrons_per_atom": 3.2, "centre_eV": -2.35, "lower_mark_eV": -6.3, "upper_mark_eV": -0.6}}, "states_at_the_fermi_level_per_eV_per_atom": 0.68, "mean_states_per_eV_per_atom_in_ranges_from_the_fermi_level": {"−1.5 to 0 eV": 0.84, "−0.3 to 0 eV": 0.55, "0 to 0.3 eV": 0.63, "0 to 1.5 eV": 0.59}, "shares_at_the_fermi_level_percent": {"Ba 5d": 42, "Sn 5p": 35, "Ni 3d": 14, "Sn 5s": 2, "the rest": 6}, "states_at_the_fermi_level_per_eV_per_atom_of_its_element": {"Ba 5d": 0.76, "Ni 3d": 0.75, "Sn 5s": 0.032, "Sn 5p": 0.48}}, "structure": {"origin_choice": 2, "cell": {"a": 6.631, "b": 12.597, "c": 6.318}, "sites": [["Ba", "2a", 0.25, 0.25, 0.037], ["Ba", "4e", 0.25, 0.5017, 0.6663], ["Ni", "2b", 0.25, 0.75, 0.8284], ["Sn", "4e", 0.25, 0.6226, 0.1503], ["Sn", "4f", 0.5217, 0.25, 0.5097]], "relaxed_in": "r²SCAN", "starting_structure": "a calculated one from the Alexandria database"}, "ground_state": {"method": "r²SCAN", "program": "our DFT code", "energy_above_hull_meV_per_atom": 122, "magnetic_order": "none"}, "notes_on_the_results": {"notes": ["Within 1.5 eV of the Fermi level the density of states, per eV and atom and averaged over about 0.1 eV, is highest (1.57) at the lower end of that range. Within 1.5 eV of the Fermi level it is lowest (0.36) at −0.55 eV."]}, "run_times": {"this_property": ["Our DFT code, r²SCAN single point with density of states, 2 runs (16 atoms, 108 k-points, 660-point k-mesh for the density of states): 47 s to 1.8 min each on 16 vCPUs.", "Of these, the runs added for the analysis of the shells (methods run: r²SCAN) used 28 vCPU-minutes.", "Of these, the runs added for the analysis of the Fermi level (methods run: r²SCAN) used 13 vCPU-minutes.", "A calculation may also rest on runs that weren't added for it."]}}